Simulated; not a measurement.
{"formula": "Mo(PO4)2", "space_group": "P-3m1", "property": "one free layer's structure and bands, and the energy to peel it off the crystal", "method": {"name": "r²SCAN+rVV10, with HSE06 for the gap that is marked so", "program": "dft", "known_error": "In our tests its exfoliation energies lay within the wide scatter of measurements for three crystals and 35% under the one measurement for a fourth, the gaps of 11 monolayers were on average a fifth narrower than tunnelling spectra give on a substrate (which itself narrows them), and the ionisation energies of three dichalcogenides were within 0.15 eV of the usual values on a substrate, so that with the narrow gaps their affinities came out 0.4 to 0.6 eV too large, while wide-gap BN's ionisation energy was 1.5 eV too small. Those tests were all without HSE06."}, "notes": ["The layer's values leave out spin–orbit coupling.", "The shortest contact between the crystal's layers is O–O.", "The layer was relaxed with about 14 Å of vacuum between its images, keeping its symmetry, and wasn't tested for distortions or unstable vibrations. Its cell is converged to about 0.3% by its stress, with any steps made between relaxations in fixed cells.", "The space group and the ground state are the bulk crystal's, as are the sizes of the errors in the later notes, though their warnings about the method hold for the layer too.", "The remaining notes are on the crystal's structure and ground state.", "The gap in r²SCAN+rVV10 is typically 20 to 30% too narrow, by our tests."], "caution": "Some of these results are doubtful; see the notes after them.", "values": {"exfoliation_energy_meV_per_Å2": 53.7, "exfoliation_energy_meV_per_atom": 112, "layer_band_gap_eV": 1.24, "layer_gap_is_direct": true, "layer_valence_top_at": "Γ", "layer_conduction_bottom_at": "Γ", "layer_band_gap_hse06_eV": 2.04, "layer_ionisation_energy_eV": 10.02, "layer_electron_affinity_eV": 8.78, "layer_magnetic_order": "none", "layer_thickness_between_outermost_nuclei_Å": 6.42, "layer_strain_when_freed_percent": 0.0, "layer_spacing_in_the_crystal_Å": 5.65, "shortest_contact_between_layers_Å": 2.91}, "structure": {"free_layer": {"layer_group_in_its_standard_setting": "p-3m1", "cell": {"a": 5.134, "b": 5.134, "gamma": 120.0}, "columns": ["element", "x", "y", "height_Å"], "atoms": [["Mo", 0.0, 0.0, 0.0], ["P", 0.3333, 0.6667, -1.766], ["P", 0.6667, 0.3333, 1.766], ["O", 0.3333, 0.6667, -3.212], ["O", 0.1741, 0.3482, -1.08], ["O", 0.1741, 0.8259, -1.08], ["O", 0.6518, 0.8259, -1.08], ["O", 0.3482, 0.1741, 1.08], ["O", 0.8259, 0.1741, 1.08], ["O", 0.8259, 0.6518, 1.08], ["O", 0.6667, 0.3333, 3.212]], "relaxed_in": "r²SCAN+rVV10"}, "bulk_crystal": {"cell": {"a": 5.134, "c": 5.647}, "sites": [["Mo", "1a", 0, 0, 0], ["P", "2d", "1/3", "2/3", 0.3072], ["O", "2d", "1/3", "2/3", 0.566], ["O", "6i", 0.1736, 0.8264, 0.1912]], "relaxed_in": "r²SCAN+rVV10", "starting_structure": "a calculated one from the Alexandria database"}}, "ground_state": {"method": "r²SCAN+rVV10", "program": "dft", "energy_above_hull_meV_per_atom": 85, "magnetic_order": "none"}, "notes_on_the_results": {"notes": ["Where the edges lie is less sure than the gap, since other valleys may come close.", "In HSE06, by the DFT code, at the same positions and without spin–orbit coupling, the layer's gap is 2.04 eV, direct or nearly so. The crystal's gap in HSE06 is 2.23 eV.", "The remaining notes are on the crystal's structure and ground state.", "The crystal lies 85 meV per atom above another structure of this formula, one from the Materials Project in space group P2_12_12."]}, "run_times": {"this_property": ["r²SCAN+rVV10 single point, 7 runs (11 atoms): from 7 s (5×5×5 k-mesh) to 15 s (25 k-points, cell with vacuum) on 4 vCPUs (Intel Xeon), summing to 74 s.", "r²SCAN+rVV10 relaxation in a fixed cell, 2 runs (11 atoms, 25 k-points, cell with vacuum, 6 steps): 13 to 17 s each on 4 vCPUs (Intel Xeon).", "r²SCAN+rVV10 single point with band energies (11 atoms, 25 k-points, bands at 33 k-points, cell with vacuum): 9 s on 16 vCPUs (AMD EPYC).", "r²SCAN+rVV10 single point with band energies (11 atoms, 25 k-points, bands at 8 k-points, cell with vacuum): 19 s on 4 vCPUs (Intel Xeon).", "HSE06 single point with band energies, 2 runs (11 atoms): 18 s (36 k-points, bands at 3 k-points, cell with vacuum) and 22 s (135 k-points, bands at 4 k-points) on 16 vCPUs (AMD EPYC).", "Together these used 21 vCPU-minutes."]}}